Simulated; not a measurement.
{"material": "Sb(0001) on NaTaO₃(010) (orthorhombic perovskite structure)", "family": "metal films on oxides and halides", "design": {"metal": "Sb(0001)", "substrate": "NaTaO3(010)"}, "interface": "Sb(0001) on NaTaO₃(010) (orthorhombic perovskite structure)", "metal_structure": "α-arsenic", "model": "A clean film on a clean face, at 0 K. It is strained to a common cell with at least six of its atoms to a layer, and never to a smaller one or a multiple of that, even where the two lattices match, so it usually meets the face at many different sites. The work of adhesion is the work to part them, or twice the metal's surface energy if that is less. The contact angle follows from it by the Young–Dupré equation.", "method": "r²SCAN+rVV10 with PAW at 450 eV, in the DFT code. The learned potential PET-MAD searched for the face's reconstruction and the film's placing, and DFT relaxed the lowest that it found, with the ceramic's lower half held and the film's outer layers rigid. There is no dipole correction. The ceramic's surface energy is that of the lowest reconstruction that PET-MAD found in short searches of the face's smallest cell and of larger ones, by r²SCAN+rVV10, with its own PAW datasets and a smooth cutoff centred on 540 eV. It was relaxed on the slab's top, and the underside's share was taken off, so that the value is for a slab with it on both faces. A longer search might lower it. Each material's crystal, the ceramic's surface energy, the metal's and an insulator's band edges were calculated once beforehand, and aren't among this design's timed runs. The crystals and edges are from the DFT code, and a surface energy whose method isn't given above is from the DFT code.", "check_against_measurements": {"summary": "The work of adhesion was compared with published wetting, mostly read at second hand (Harding 1970, Ogino 1973, Li 1992, Gladkikh 2015, and others). Nearly all is of liquid drops, whose works were divided by 0.78, the median ratio of the liquids' measured tensions to the calculated surface energies. On 46 pairs, changes were 0.73 J/m² off, against 0.84 for predicting none, but changes of substrate alone were no better than predicting none, and Fe, Co and Ni on silica came out about 1 J/m² too low. So the least change is supported only for a change of metal. A single contact angle, fitted to all pairs, does better, at 0.60. Pairs that reacted in the laboratory were left out, though some are allowed here, such as Ti on MgO. The angle was not scored, and the height and the barrier are unchecked. Three pairs that were found later, on Y₂O₃ and BaTiO₃, were missed by 0.4 to 0.6 J/m², and leave those figures nearly as they are. Only 16 of the listed crystals were compared, so the rest are unchecked, as are films of Sb, Bi and compounds.", "properties": {"work of adhesion": {"bar": "missed, with an error in a change of 0.73 J/m² where at most 0.45 was allowed, and 73% of signs right where 80% were needed", "least_change_taken_as_resolved": "0.8 J/m²"}}, "failed": {"a work of adhesion's change between two substrates": "an error in a change of 0.68 J/m², against a bar of 0.45 and 0.60 for predicting no change"}}, "warnings": ["This face is polar, so half of its outermost plane was moved to the slab's other side. A real one may be compensated otherwise.", "There is no Hubbard U, and no spin unless the metal is a magnet, so electrons that pass to the oxide's cations are poorly described."], "caution": "Some of these results are doubtful; see the notes after them.", "work_of_adhesion_J_per_m2": null, "work_to_part_J_per_m2": null, "work_to_part_before_sides_relax_J_per_m2": null, "work_to_part_by_PET_MAD_J_per_m2": null, "given_back_as_sides_relax_J_per_m2": null, "contact_angle_degrees": null, "metal_surface_energy_J_per_m2": 0.3, "ceramic_surface_energy_mean_of_both_faces_J_per_m2": 1.21, "first_layer_above_highest_ceramic_atom_angstrom": 2.49, "first_layer_to_nearest_ceramic_atom": {"Sb–Ta": {"least_angstrom": 4.3, "mean_angstrom": 4.65, "film_atoms": 9, "film_atoms_near_the_least": 4, "near_means_within_angstrom": 0.35}, "Sb–O": {"least_angstrom": 3.21, "mean_angstrom": 3.59, "film_atoms": 9, "film_atoms_near_the_least": 5, "near_means_within_angstrom": 0.35}, "Sb–Na": {"least_angstrom": 3.05, "mean_angstrom": 3.45, "film_atoms": 9, "film_atoms_near_the_least": 5, "near_means_within_angstrom": 0.35}}, "in_the_top_angstrom_of_a_cell_of_the_bare_face": "1 Na and 2 O, for the reconstruction under the film", "area_angstrom2": 149.6, "film_principal_strains": [0.0329, -0.0081], "angle_as_laid_between_film_shortest_in_plane_bond_and_face_shortest_repeat_degrees": 16.1, "k_mesh": [4, 2, 1], "electron_barrier_with_HSE06_edges_eV": null, "ceramic_HSE06_gap_on_its_mesh_eV": 4.28, "barrier_range_over_the_middle_atoms_eV": null, "barrier_definition": "The bulk's HSE06 conduction edge, lined up on the electrostatic potential at the slab's middle atoms, less the slab's r²SCAN+rVV10 Fermi level. The range is the span of those atoms' line-ups. That span is between single sites of a thin, relaxed slab, and isn't the mean's error. In 173 test designs the innermost atoms alone moved the mean by at most about 0.25 eV.", "bulk_HSE06_and_r2SCAN_edges_seconds_on_16_CPUs": 293, "crystals": ["NaTaO₃ is indexed in Pnma, with a = 5.504 Å, b = 7.742 Å, c = 5.435 Å, as DFT relaxed it. It started from the Crystallography Open Database's entry 2310716, which PET-MAD relaxed first.", "Sb is indexed in R-3m, with a = 4.328 Å, c = 11.344 Å, as DFT relaxed it. It started from the Crystallography Open Database's entry 9009655, which PET-MAD relaxed first."], "structure_relaxed_by_PET_MAD": {"cell_angstrom": [[5.435, 5.504, 0.0], [-16.304, 11.008, 0.0], [0.0, 0.0, 38.805]], "elements": ["Ta", "Ta", "Ta", "Ta", "Ta", "O", "O", "O", "O", "O", "O", "O", "O", "O", "O", "Na", "Na", "Na", "Na", "Na", "Na", "Na", "Na", "Na", "Na", "O", "O", "O", "O", "O", "O", "O", "O", "O", "O", "O", "O", "O", "O", "O", "O", "O", "O", "O", "O", "Ta", "Ta", "Ta", "Ta", "Ta", "Ta", "Ta", "Ta", "Ta", "Ta", "O", "O", "O", "O", "O", "O", "O", "O", "O", "O", "Na", "Na", "Na", "Na", "Na", "Na", "Na", "Na", "Na", "Na", "O", "O", "O", "O", "O", "O", "O", "O", "O", "O", "O", "O", "O", "O", "O", "O", "O", "O", "O", "O", "Ta", "Ta", "Ta", "Ta", "Ta", "Ta", "Ta", "Ta", "Ta", "Ta", "O", "O", "O", "O", "O", "O", "O", "O", "O", "O", "Na", "Na", "Na", "Na", "Na", "Na", "Na", "Na", "Na", "Na", "O", "O", "O", "O", "O", "O", "O", "O", "O", "O", "O", "O", "O", "O", "O", "O", "O", "O", "O", "O", "Ta", "Ta", "Ta", "Ta", "Ta", "Ta", "Ta", "Ta", "Ta", "Ta", "O", "O", "O", "O", "O", "O", "O", "O", "O", "O", "Na", "Na", "Na", "Na", "Na", "Na", "Na", "Na", "Na", "Na", "O", "O", "O", "O", "O", "O", "O", "O", "O", "O", "O", "O", "O", "O", "O", "O", "O", "O", "O", "O", "Ta", "Ta", "Ta", "Ta", "Ta", "Sb", "Sb", "Sb", "Sb", "Sb", "Sb", "Sb", "Sb", "Sb", "Sb", "Sb", "Sb", "Sb", "Sb", "Sb", "Sb", "Sb", "Sb", "Sb", "Sb", "Sb", "Sb", "Sb", "Sb", "Sb", "Sb", "Sb", "Sb", "Sb", "Sb", "Sb", "Sb", "Sb", "Sb", "Sb", "Sb", "Sb", "Sb", "Sb", "Sb", "Sb", "Sb", "Sb", "Sb", "Sb", "Sb", "Sb", "Sb", "Sb", "Sb", "Sb", "Sb", "Sb", "Sb"], "positions_angstrom": [[-9.627, 9.533, 6.962], [-4.192, 4.029, 6.962], [-4.192, 9.533, 6.962], [-9.627, 15.036, 6.962], [1.242, 4.029, 6.962], [-8.678, 10.656, 5.887], [-3.243, 5.152, 5.887], [-3.243, 10.656, 5.887], [-14.113, 10.656, 5.887], [2.192, 5.152, 5.887], [-10.575, 13.879, 5.948], [-5.14, 8.375, 5.948], [-10.575, 8.375, 5.948], [0.294, 2.871, 5.948], [0.294, 8.375, 5.948], [-12.488, 12.213, 6.636], [-7.053, 6.709, 6.636], [-7.053, 12.213, 6.636], [-1.618, 1.205, 6.636], [-1.618, 6.709, 6.636], [-12.353, 14.988, 5.5], [-6.918, 9.484, 5.5], [-12.353, 9.484, 5.5], [-1.484, 3.98, 5.5], [-1.484, 9.484, 5.5], [-5.636, 10.779, 7.498], [-0.201, 5.275, 7.498], [-5.636, 5.275, 7.498], [-11.071, 10.779, 7.498], [-11.071, 16.283, 7.498], [-8.02, 13.977, 7.484], [-2.585, 8.474, 7.484], [-8.02, 8.474, 7.484], [2.85, 2.97, 7.484], [-2.585, 2.97, 7.484], [-9.726, 14.891, 9.1], [-4.291, 9.388, 9.1], [-9.726, 9.388, 9.1], [1.143, 3.884, 9.1], [-4.291, 3.884, 9.1], [-9.244, 12.141, 9.268], [-3.81, 6.637, 9.268], [-9.244, 6.637, 9.268], [-14.679, 12.141, 9.268], [1.625, 6.637, 9.268], [-10.811, 11.093, 9.435], [-5.376, 5.589, 9.435], [-5.376, 11.093, 9.435], [0.058, 0.085, 9.435], [0.058, 5.589, 9.435], [-8.075, 13.818, 9.454], [-2.64, 8.314, 9.454], [-8.075, 8.314, 9.454], [-13.51, 13.818, 9.454], [-2.64, 2.81, 9.454], [-6.566, 12.587, 9.598], [-1.131, 7.083, 9.598], [-6.566, 7.083, 9.598], [-12.001, 12.587, 9.598], [-1.131, 1.579, 9.598], [-12.394, 9.813, 9.819], [-1.525, 9.813, 9.819], [-6.96, 9.813, 9.819], [3.91, 4.309, 9.819], [-1.525, 4.309, 9.819], [-8.126, 11.17, 11.366], [-2.691, 5.666, 11.366], [-8.126, 5.666, 11.366], [-13.561, 11.17, 11.366], [2.743, 5.666, 11.366], [-10.887, 8.448, 11.358], [-0.018, 8.448, 11.358], [-5.452, 8.448, 11.358], [-10.887, 13.952, 11.358], [-0.018, 2.945, 11.358], [-15.902, 10.897, 11.372], [-5.033, 10.897, 11.372], [-10.468, 10.897, 11.372], [0.402, 5.394, 11.372], [-5.033, 5.394, 11.372], [-8.55, 13.692, 11.369], [-3.115, 8.188, 11.369], [-8.55, 8.188, 11.369], [2.32, 2.685, 11.369], [-3.115, 2.685, 11.369], [-12.446, 9.846, 13.015], [-1.576, 9.846, 13.015], [-7.011, 9.846, 13.015], [3.858, 4.342, 13.015], [-1.576, 4.342, 13.015], [-6.576, 12.598, 13.015], [-1.141, 7.094, 13.015], [-6.576, 7.094, 13.015], [-12.01, 12.598, 13.015], [-1.141, 1.59, 13.015], [-8.152, 13.76, 13.304], [-2.717, 8.256, 13.304], [-8.152, 8.256, 13.304], [2.717, 2.752, 13.304], [-2.717, 2.752, 13.304], [-10.87, 11.008, 13.304], [-5.435, 5.504, 13.304], [-5.435, 11.008, 13.304], [0.0, 0.0, 13.304], [-0.0, 5.504, 13.304], [-9.291, 12.161, 13.62], [-3.847, 6.655, 13.603], [-9.284, 6.659, 13.598], [-14.714, 12.158, 13.601], [1.586, 6.652, 13.608], [-9.737, 14.907, 13.569], [-4.302, 9.402, 13.562], [-9.745, 9.411, 13.576], [1.136, 3.897, 13.566], [-4.306, 3.897, 13.558], [-13.621, 10.826, 15.27], [-2.717, 10.846, 15.275], [-8.145, 10.822, 15.29], [2.716, 5.335, 15.278], [-2.737, 5.326, 15.268], [-10.84, 13.622, 15.269], [-5.431, 8.12, 15.248], [-10.822, 8.082, 15.272], [0.007, 2.63, 15.252], [0.028, 8.11, 15.246], [-5.812, 11.055, 15.233], [-0.395, 5.538, 15.234], [-5.805, 5.557, 15.242], [-11.289, 11.063, 15.256], [5.069, 5.566, 15.239], [-7.775, 13.887, 15.242], [-2.307, 8.38, 15.225], [-7.792, 8.386, 15.248], [-13.188, 13.88, 15.249], [-2.347, 2.883, 15.232], [-9.701, 14.958, 16.873], [-4.223, 9.448, 16.778], [-9.681, 9.459, 16.886], [1.187, 3.951, 16.805], [-4.254, 3.945, 16.824], [-9.323, 12.185, 17.012], [-3.831, 6.667, 17.025], [-9.281, 6.691, 17.012], [-14.688, 12.193, 17.041], [1.589, 6.662, 17.005], [-10.83, 10.939, 17.165], [-5.361, 5.461, 17.19], [-5.341, 10.947, 17.191], [-10.786, 16.502, 17.175], [0.056, 5.459, 17.174], [-8.098, 13.652, 17.188], [-2.663, 8.182, 17.167], [-8.085, 8.18, 17.228], [-13.537, 13.728, 17.204], [-2.688, 2.672, 17.184], [-6.545, 12.596, 17.309], [-1.082, 7.122, 17.299], [-6.523, 7.116, 17.304], [-11.953, 12.674, 17.393], [-1.1, 1.645, 17.285], [-12.468, 9.858, 17.532], [-1.578, 9.892, 17.515], [-6.954, 9.833, 17.547], [3.839, 4.436, 17.512], [-1.578, 4.359, 17.522], [-9.526, 9.99, 20.769], [-4.191, 4.214, 21.112], [-4.026, 9.559, 21.681], [-9.686, 15.227, 21.536], [1.231, 4.256, 21.241], [-9.675, 6.954, 20.205], [1.031, 7.056, 20.059], [-3.975, 6.865, 20.068], [-10.467, 13.051, 19.401], [1.304, 1.46, 20.104], [-10.81, 16.43, 19.132], [-5.222, 10.777, 19.116], [-10.84, 10.881, 19.144], [0.117, 5.286, 19.126], [-5.328, 5.316, 19.155], [-8.348, 13.902, 19.128], [-2.862, 8.445, 19.085], [-8.228, 8.407, 19.182], [2.525, 3.061, 19.135], [-2.915, 2.945, 19.122], [-13.393, 10.802, 20.717], [-7.953, 5.331, 20.708], [-7.434, 10.532, 20.951], [2.806, 5.604, 20.593], [-2.35, 5.276, 20.719], [-11.326, 8.656, 20.704], [-0.574, 8.624, 20.737], [-5.572, 8.368, 20.653], [-11.576, 14.406, 20.834], [-0.437, 3.007, 20.672], [-12.391, 9.701, 19.682], [-1.511, 9.752, 19.665], [-6.633, 9.51, 19.726], [3.84, 4.466, 19.657], [-1.423, 4.14, 19.656], [-8.754, 13.768, 24.233], [-4.515, 15.012, 24.166], [-11.766, 16.824, 24.142], [-7.57, 18.061, 24.137], [-14.788, 19.901, 24.236], [-10.566, 21.128, 24.254], [-17.817, 22.947, 24.12], [-19.044, 18.667, 24.189], [-22.048, 21.731, 24.181], [-5.136, 17.455, 25.648], [-6.289, 13.189, 25.644], [-13.535, 15.002, 25.668], [-9.342, 16.251, 25.672], [-16.597, 18.091, 25.674], [-12.345, 19.267, 25.661], [-19.601, 21.14, 25.664], [-15.405, 22.373, 25.674], [-18.393, 25.395, 25.633], [-6.86, 15.66, 28.014], [-8.068, 11.379, 28.014], [-9.879, 18.717, 28.014], [-11.087, 14.437, 28.014], [-12.899, 21.775, 28.014], [-14.106, 17.494, 28.014], [-15.918, 24.833, 28.014], [-17.126, 20.552, 28.014], [-20.145, 23.61, 28.014], [-8.672, 13.825, 29.524], [-4.445, 15.048, 29.524], [-11.691, 16.883, 29.524], [-7.464, 18.106, 29.524], [-14.71, 19.94, 29.524], [-10.483, 21.164, 29.524], [-17.73, 22.998, 29.524], [-18.937, 18.718, 29.524], [-21.957, 21.775, 29.524], [-5.048, 17.494, 31.795], [-6.256, 13.214, 31.795], [-13.503, 15.048, 31.795], [-9.276, 16.271, 31.795], [-16.522, 18.106, 31.795], [-12.295, 19.329, 31.795], [-19.541, 21.164, 31.795], [-15.314, 22.387, 31.795], [-18.334, 25.444, 31.795], [-6.86, 15.66, 33.305], [-8.068, 11.379, 33.305], [-9.879, 18.717, 33.305], [-11.087, 14.437, 33.305], [-12.899, 21.775, 33.305], [-14.106, 17.494, 33.305], [-15.918, 24.833, 33.305], [-17.126, 20.552, 33.305], [-20.145, 23.61, 33.305]]}, "structure_relaxed_by_DFT": {"cell_angstrom": [[5.435, 5.504, 0.0], [-16.304, 11.008, 0.0], [0.0, 0.0, 38.805]], "elements": ["Ta", "Ta", "Ta", "Ta", "Ta", "O", "O", "O", "O", "O", "O", "O", "O", "O", "O", "Na", "Na", "Na", "Na", "Na", "Na", "Na", "Na", "Na", "Na", "O", "O", "O", "O", "O", "O", "O", "O", "O", "O", "O", "O", "O", "O", "O", "O", "O", "O", "O", "O", "Ta", "Ta", "Ta", "Ta", "Ta", "Ta", "Ta", "Ta", "Ta", "Ta", "O", "O", "O", "O", "O", "O", "O", "O", "O", "O", "Na", "Na", "Na", "Na", "Na", "Na", "Na", "Na", "Na", "Na", "O", "O", "O", "O", "O", "O", "O", "O", "O", "O", "O", "O", "O", "O", "O", "O", "O", "O", "O", "O", "Ta", "Ta", "Ta", "Ta", "Ta", "Ta", "Ta", "Ta", "Ta", "Ta", "O", "O", "O", "O", "O", "O", "O", "O", "O", "O", "Na", "Na", "Na", "Na", "Na", "Na", "Na", "Na", "Na", "Na", "O", "O", "O", "O", "O", "O", "O", "O", "O", "O", "O", "O", "O", "O", "O", "O", "O", "O", "O", "O", "Ta", "Ta", "Ta", "Ta", "Ta", "Ta", "Ta", "Ta", "Ta", "Ta", "O", "O", "O", "O", "O", "O", "O", "O", "O", "O", "Na", "Na", "Na", "Na", "Na", "Na", "Na", "Na", "Na", "Na", "O", "O", "O", "O", "O", "O", "O", "O", "O", "O", "O", "O", "O", "O", "O", "O", "O", "O", "O", "O", "Ta", "Ta", "Ta", "Ta", "Ta", "Sb", "Sb", "Sb", "Sb", "Sb", "Sb", "Sb", "Sb", "Sb", "Sb", "Sb", "Sb", "Sb", "Sb", "Sb", "Sb", "Sb", "Sb", "Sb", "Sb", "Sb", "Sb", "Sb", "Sb", "Sb", "Sb", "Sb", "Sb", "Sb", "Sb", "Sb", "Sb", "Sb", "Sb", "Sb", "Sb", "Sb", "Sb", "Sb", "Sb", "Sb", "Sb", "Sb", "Sb", "Sb", "Sb", "Sb", "Sb", "Sb", "Sb", "Sb", "Sb", "Sb", "Sb"], "positions_angstrom": [[-9.627, 9.533, 6.962], [-4.192, 4.029, 6.962], [-4.192, 9.533, 6.962], [-9.627, 15.036, 6.962], [1.242, 4.029, 6.962], [-8.678, 10.656, 5.887], [-3.243, 5.152, 5.887], [-3.243, 10.656, 5.887], [-14.113, 10.656, 5.887], [2.192, 5.152, 5.887], [-10.575, 13.879, 5.948], [-5.14, 8.375, 5.948], [-10.575, 8.375, 5.948], [0.294, 2.871, 5.948], [0.294, 8.375, 5.948], [-12.488, 12.213, 6.636], [-7.053, 6.709, 6.636], [-7.053, 12.213, 6.636], [-1.618, 1.205, 6.636], [-1.618, 6.709, 6.636], [-12.353, 14.988, 5.5], [-6.918, 9.484, 5.5], [-12.353, 9.484, 5.5], [-1.484, 3.98, 5.5], [-1.484, 9.484, 5.5], [-5.636, 10.779, 7.498], [-0.201, 5.275, 7.498], [-5.636, 5.275, 7.498], [-11.071, 10.779, 7.498], [-11.071, 16.283, 7.498], [-8.02, 13.977, 7.484], [-2.585, 8.474, 7.484], [-8.02, 8.474, 7.484], [2.85, 2.97, 7.484], [-2.585, 2.97, 7.484], [-9.726, 14.891, 9.1], [-4.291, 9.388, 9.1], [-9.726, 9.388, 9.1], [1.143, 3.884, 9.1], [-4.291, 3.884, 9.1], [-9.244, 12.141, 9.268], [-3.81, 6.637, 9.268], [-9.244, 6.637, 9.268], [-14.679, 12.141, 9.268], [1.625, 6.637, 9.268], [-10.811, 11.093, 9.435], [-5.376, 5.589, 9.435], [-5.376, 11.093, 9.435], [0.058, 0.085, 9.435], [0.058, 5.589, 9.435], [-8.075, 13.818, 9.454], [-2.64, 8.314, 9.454], [-8.075, 8.314, 9.454], [-13.51, 13.818, 9.454], [-2.64, 2.81, 9.454], [-6.566, 12.587, 9.598], [-1.131, 7.083, 9.598], [-6.566, 7.083, 9.598], [-12.001, 12.587, 9.598], [-1.131, 1.579, 9.598], [-12.394, 9.813, 9.819], [-1.525, 9.813, 9.819], [-6.96, 9.813, 9.819], [3.91, 4.309, 9.819], [-1.525, 4.309, 9.819], [-8.126, 11.17, 11.366], [-2.691, 5.666, 11.366], [-8.126, 5.666, 11.366], [-13.561, 11.17, 11.366], [2.743, 5.666, 11.366], [-10.887, 8.448, 11.358], [-0.018, 8.448, 11.358], [-5.452, 8.448, 11.358], [-10.887, 13.952, 11.358], [-0.018, 2.945, 11.358], [-15.902, 10.897, 11.372], [-5.033, 10.897, 11.372], [-10.468, 10.897, 11.372], [0.402, 5.394, 11.372], [-5.033, 5.394, 11.372], [-8.55, 13.692, 11.369], [-3.115, 8.188, 11.369], [-8.55, 8.188, 11.369], [2.32, 2.685, 11.369], [-3.115, 2.685, 11.369], [-12.446, 9.846, 13.015], [-1.576, 9.846, 13.015], [-7.011, 9.846, 13.015], [3.858, 4.342, 13.015], [-1.576, 4.342, 13.015], [-6.576, 12.598, 13.015], [-1.141, 7.094, 13.015], [-6.576, 7.094, 13.015], [-12.01, 12.598, 13.015], [-1.141, 1.59, 13.015], [-8.152, 13.76, 13.304], [-2.717, 8.256, 13.304], [-8.152, 8.256, 13.304], [2.717, 2.752, 13.304], [-2.717, 2.752, 13.304], [-10.87, 11.008, 13.304], [-5.435, 5.504, 13.304], [-5.435, 11.008, 13.304], [0.0, 0.0, 13.304], [0.0, 5.504, 13.304], [-9.297, 12.168, 13.631], [-3.854, 6.665, 13.617], [-9.293, 6.668, 13.612], [-14.722, 12.166, 13.614], [1.578, 6.661, 13.618], [-9.73, 14.916, 13.584], [-4.296, 9.413, 13.576], [-9.739, 9.418, 13.592], [1.142, 3.907, 13.58], [-4.297, 3.908, 13.575], [-13.633, 10.806, 15.25], [-2.733, 10.822, 15.257], [-8.15, 10.806, 15.26], [2.708, 5.322, 15.253], [-2.739, 5.306, 15.244], [-10.838, 13.607, 15.248], [-5.423, 8.108, 15.232], [-10.828, 8.053, 15.248], [0.008, 2.611, 15.232], [0.03, 8.092, 15.23], [-5.826, 11.059, 15.242], [-0.415, 5.554, 15.233], [-5.823, 5.57, 15.237], [-11.316, 11.082, 15.244], [5.058, 5.577, 15.242], [-7.758, 13.872, 15.247], [-2.296, 8.378, 15.231], [-7.772, 8.376, 15.241], [-13.174, 13.879, 15.245], [-2.326, 2.867, 15.233], [-9.699, 14.951, 16.834], [-4.23, 9.442, 16.768], [-9.689, 9.451, 16.819], [1.185, 3.946, 16.764], [-4.247, 3.945, 16.783], [-9.324, 12.184, 16.995], [-3.828, 6.676, 17.009], [-9.299, 6.678, 17.003], [-14.694, 12.192, 17.04], [1.581, 6.66, 16.983], [-10.822, 10.929, 17.125], [-5.345, 5.46, 17.154], [-5.357, 10.923, 17.184], [-10.781, 16.486, 17.157], [0.058, 5.446, 17.152], [-8.097, 13.646, 17.178], [-2.652, 8.186, 17.164], [-8.098, 8.157, 17.191], [-13.537, 13.722, 17.179], [-2.688, 2.66, 17.169], [-6.546, 12.593, 17.357], [-1.083, 7.12, 17.34], [-6.527, 7.117, 17.32], [-11.956, 12.672, 17.399], [-1.098, 1.634, 17.329], [-12.464, 9.855, 17.514], [-1.568, 9.897, 17.499], [-6.983, 9.834, 17.534], [3.836, 4.439, 17.498], [-1.579, 4.352, 17.509], [-9.53, 10.002, 20.71], [-4.159, 4.184, 20.877], [-4.065, 9.574, 21.231], [-9.688, 15.205, 21.107], [1.277, 4.163, 21.02], [-9.732, 6.977, 20.144], [0.996, 7.032, 20.054], [-3.947, 6.846, 20.036], [-10.519, 13.03, 19.342], [1.308, 1.452, 20.034], [-10.764, 16.347, 19.135], [-5.224, 10.702, 19.128], [-10.811, 10.859, 19.106], [0.147, 5.234, 19.107], [-5.283, 5.297, 19.122], [-8.389, 13.951, 19.122], [-2.891, 8.502, 19.09], [-8.302, 8.42, 19.139], [2.485, 3.093, 19.108], [-2.95, 2.959, 19.107], [-13.328, 10.857, 20.679], [-7.903, 5.419, 20.654], [-7.442, 10.478, 20.966], [2.826, 5.632, 20.573], [-2.298, 5.266, 20.709], [-11.334, 8.645, 20.676], [-0.602, 8.644, 20.73], [-5.665, 8.262, 20.575], [-11.654, 14.358, 20.816], [-0.45, 2.936, 20.623], [-12.371, 9.712, 19.647], [-1.493, 9.79, 19.635], [-6.691, 9.467, 19.691], [3.828, 4.467, 19.631], [-1.412, 4.112, 19.631], [-8.732, 13.76, 23.757], [-4.524, 15.01, 23.776], [-11.778, 16.866, 23.647], [-7.554, 18.084, 23.617], [-14.769, 19.88, 23.842], [-10.602, 21.156, 23.854], [-17.801, 22.977, 23.596], [-19.006, 18.678, 23.697], [-22.066, 21.766, 23.691], [-5.152, 17.485, 25.208], [-6.304, 13.18, 25.233], [-13.528, 15.013, 25.194], [-9.34, 16.264, 25.171], [-16.619, 18.112, 25.279], [-12.335, 19.252, 25.274], [-19.591, 21.163, 25.167], [-15.402, 22.399, 25.202], [-18.365, 25.397, 25.191], [-6.851, 15.675, 27.512], [-8.058, 11.394, 27.512], [-9.87, 18.732, 27.512], [-11.078, 14.452, 27.512], [-12.889, 21.79, 27.512], [-14.097, 17.509, 27.512], [-15.909, 24.848, 27.512], [-17.116, 20.567, 27.512], [-20.136, 23.625, 27.512], [-8.662, 13.84, 29.022], [-4.435, 15.063, 29.022], [-11.682, 16.898, 29.022], [-7.455, 18.121, 29.022], [-14.701, 19.955, 29.022], [-10.474, 21.178, 29.022], [-17.72, 23.013, 29.022], [-18.928, 18.732, 29.022], [-21.947, 21.79, 29.022], [-5.039, 17.509, 31.293], [-6.247, 13.229, 31.293], [-13.493, 15.063, 31.293], [-9.266, 16.286, 31.293], [-16.513, 18.121, 31.293], [-12.286, 19.344, 31.293], [-19.532, 21.178, 31.293], [-15.305, 22.402, 31.293], [-18.324, 25.459, 31.293], [-6.851, 15.675, 32.803], [-8.058, 11.394, 32.803], [-9.87, 18.732, 32.803], [-11.078, 14.452, 32.803], [-12.889, 21.79, 32.803], [-14.097, 17.509, 32.803], [-15.909, 24.848, 32.803], [-17.116, 20.567, 32.803], [-20.136, 23.625, 32.803]]}, "notes_on_the_results": {"warnings": ["The film wasn't laid on the reconstruction whose surface energy is given, but on a costlier one. On the lower one its height, its structure and any barrier could differ a good deal."], "why_null": "Values of work_of_adhesion_J_per_m2, work_to_part_J_per_m2, work_to_part_before_sides_relax_J_per_m2, work_to_part_by_PET_MAD_J_per_m2, given_back_as_sides_relax_J_per_m2, contact_angle_degrees, electron_barrier_with_HSE06_edges_eV and barrier_range_over_the_middle_atoms_eV that aren't known to be sound are left out."}, "run_times": ["search of a film's placings with PET-MAD (254 atoms): 477 s on 16 vCPUs (AMD EPYC).", "r²SCAN+rVV10 relaxation of a slab (254 atoms): 1,641 s on 60 vCPUs (AMD EPYC).", "r²SCAN+rVV10 relaxation of a slab, 4 runs (54 to 200 atoms): 77 to 564 s each on 16 vCPUs (AMD EPYC).", "r²SCAN+rVV10 levels of a slab (254 atoms): 392 s on 60 vCPUs (Intel Xeon)."]}